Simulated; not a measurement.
{"series": "On fluorides and fluorinated surfaces, Hacac hands one acac to a metal atom, and leaves with one of the surface's halogen atoms", "what_changes": "the surface", "about": "These values are gathered from the members' own records, and the series may have further members that aren't given here. A pair of members is compared in the methods that have both. The methods disagree on it if two put it in opposite orders, each by more than any stated margin, and it's otherwise too close to tell if one is within that margin. Signs are counted likewise. A percentage is null where the mean size is within the margin. Agreement between methods doesn't show that they're right.", "quantities": [{"quantity": "the barrier from the lowest earlier minimum on the surface to the saddle, in eV"}, {"quantity": "the largest rise on the whole way from the reactants to the products, any desorption included, in eV", "methods_and_checks": [{"for": ["AlN(0001), with three F for every four top Al atoms", "BaF₂(111)", "CaF₂(111)", "GaF₃(01-12) at its fivefold site", "GaF₃(01-12) at its sixfold site", "GaF₃(01-12) with one added GaF₃ unit", "GaN(0001), with three F for every four top Ga atoms", "HfF₄(-111)", "HfF₄(100)", "HfF₄(100) with one added HfF₄ unit", "InF₃(01-12)", "LaF₃(0001)", "LiF(100)", "MgF₂(110)", "ScF₃(100) at its fivefold site", "ScF₃(100) at its sixfold site", "SnF₄(001)", "SrF₂(111)", "YF₃(010)", "ZnF₂(110)", "ZnF₂(110) with one added ZnF₂ unit", "amorphous AlF₃", "amorphous AlOF", "amorphous Al₂O₃ with 7.2 F per nm²", "amorphous GaF₃", "amorphous HfF₄", "amorphous HfO₂ with 6.7 F per nm²", "fluorinated bixbyite In₂O₃(111), with 3.4 F per nm²", "fluorinated bixbyite Y₂O₃(111), with 3.1 F per nm²", "fluorinated monoclinic HfO₂(-111), with 18.3 F per nm²", "fluorinated monoclinic ZrO₂(-111), with 18.0 F per nm²", "fluorinated rutile SnO₂(110), with 9.3 F per nm²", "fluorinated wurtzite ZnO(10-10), with 11.9 F per nm²", "fluorinated α-Al₂O₃(0001), with 10.2 F per nm²", "fluorinated α-Al₂O₃(0001), with 15.3 F per nm²", "fluorinated β-Ga₂O₃(010), with 11.6 F per nm²", "α-AlF₃(01-12) at its fivefold site", "α-AlF₃(01-12) at its sixfold site", "α-AlF₃(01-12) with one added AlF₃ unit", "α-AlF₃(11-20)", "β-ZrF₄(-111)", "β-ZrF₄(100)", "β-ZrF₄(100) with one added ZrF₄ unit"], "about": "A model of a step in thermal atomic layer etching. Materials and reagents are varied systematically, so this pair needn't be a known or workable etch. A star marks what is bound to the surface. Each gas is the one written molecule, though some would condense or form dimers, as those of Al and Ga do strongly. Plane-wave PAW DFT on slabs in the DFT code, with no zero-point terms. A learned potential proposed the structures, r²SCAN+rVV10 converged them, and any other method is a single point on those. This sort missed our check against the temperatures at which chlorosilanes begin to exchange Cl for F on fluoride powders, which tests only an order. Over 14 cases, the path's highest point over the free reagent in r²SCAN+rVV10 put 16 of 22 like pairs (73%) in the measured order, where the mark was 75% and chance gives 50%. No other reagent or sort of surface was tested. Si(CH₃)₄, which doesn't react, lay above SiCl₄ on 5 of the 5 fluorides that have both values, where the mark was 5 of 6. No single step's measured barrier was found. RPBE has no dispersion term, so can put a state that dispersion binds, as it does a large adsorbed molecule, far too high. The methods' agreement is therefore also counted without it. A search with twice the effort and another seed led DFT to a highest saddle or a product over 0.1 eV lower in 8 of 28 repeated cases (by up to 1.19 eV), and to another sort of outcome in 3. On bare oxides alone, it found a lower one in 4 of 7. "}, {"for": ["amorphous SiO₂ with 4.1 F per nm²", "α-cristobalite SiO₂(101) with 4.9 F per nm²", "β-Si₃N₄(0001) with 6.0 F and 6.0 NH per nm²"], "about": "A model of a step in thermal atomic layer etching. Materials and reagents are varied systematically, so this pair needn't be a known or workable etch. A star marks what is bound to the surface. Each gas is the one written molecule, though some would condense or form dimers, as those of Al and Ga do strongly. Plane-wave PAW DFT on slabs in the DFT code, with no zero-point terms. A learned potential proposed the structures, r²SCAN+rVV10 converged them, and any other method is a single point on those. This sort missed our check against the temperatures at which chlorosilanes begin to exchange Cl for F on fluoride powders, which tests only an order. Over 14 cases, the path's highest point over the free reagent in r²SCAN+rVV10 put 16 of 22 like pairs (73%) in the measured order, where the mark was 75% and chance gives 50%. No other reagent or sort of surface was tested. Si(CH₃)₄, which doesn't react, lay above SiCl₄ on 5 of the 5 fluorides that have both values, where the mark was 5 of 6. No single step's measured barrier was found. RPBE has no dispersion term, so can put a state that dispersion binds, as it does a large adsorbed molecule, far too high. The methods' agreement is therefore also counted without it. A value “on a cluster” is a hybrid's on the slab, corrected to the named method on a cluster that is cut from it, and so isn't independent of that hybrid's. A search with twice the effort and another seed led DFT to a highest saddle or a product over 0.1 eV lower in 8 of 28 repeated cases (by up to 1.19 eV), and to another sort of outcome in 3. On bare oxides alone, it found a lower one in 4 of 7. "}], "members": [{"member": "AlN(0001), with three F for every four top Al atoms", "note": "F* + Hacac → acac* + HF. acac is acetylacetonate. H goes to a terminal F that isn't bonded to that Al atom. The path starts with the metal atom's site already opened, whose barrier is unknown. In r²SCAN+rVV10 this path's own products lie 1.4 eV above the saddle. Its path ends far above the lowest product."}, {"member": "BaF₂(111)", "note": "F* + Hacac → acac* + HF. acac is acetylacetonate. H goes to a bridging F of the same Ba atom. In r²SCAN+rVV10 this path's own products lie 0.3 eV above the saddle. Its own record lists a doubt.", "r²SCAN+rVV10": 1.11, "HSE06-D3(BJ)": 1.1, "rev-vdW-DF2": 1.09, "RPBE": 1.03, "ωB97M-V": 1.04}, {"member": "CaF₂(111)", "note": "F* + Hacac → acac* + HF. acac is acetylacetonate. H goes to a bridging F that isn't bonded to that Ca atom. In r²SCAN+rVV10 this path's own products lie 0.7 eV above the saddle. Its own record lists a doubt.", "r²SCAN+rVV10": 1.44, "HSE06-D3(BJ)": 1.33, "rev-vdW-DF2": 1.35, "RPBE": 1.27, "ωB97M-V": 1.36}, {"member": "GaF₃(01-12) at its fivefold site", "note": "F* + Hacac → acac* + HF. acac is acetylacetonate. H goes to a terminal F that isn't bonded to that Ga atom. No saddle was found on its path, and the barrier is unknown."}, {"member": "GaF₃(01-12) at its sixfold site", "note": "F* + Hacac → acac* + HF. acac is acetylacetonate. H goes to a terminal F of the same Ga atom. No saddle was found on its path, and the barrier is unknown."}, {"member": "GaF₃(01-12) with one added GaF₃ unit", "note": "F* + Hacac → acac* + HF. acac is acetylacetonate. H goes to a terminal F of the same Ga atom. The path starts with the metal atom's site already opened, whose barrier is unknown. In r²SCAN+rVV10 this path's own products lie 0.1 eV above the saddle. No path was converged up to one of its minima, so a higher saddle may lie there. Its path ends far above the lowest product."}, {"member": "GaN(0001), with three F for every four top Ga atoms", "note": "F* + Hacac → acac* + HF. acac is acetylacetonate. H goes to a terminal F that isn't bonded to that Ga atom. The path starts after a move of one of the surface's F, whose barrier is unknown. In r²SCAN+rVV10 this path's own products lie 1.0 eV above the saddle. In r²SCAN+rVV10 it is the leaving molecule's desorption (with any later settling of the surface), after the exchange, from the most strongly bound state that a separate search found, into which no path was calculated. Along the path alone it's 1.40 eV. Its own record lists a doubt.", "r²SCAN+rVV10": 1.56, "HSE06-D3(BJ)": 1.54, "rev-vdW-DF2": 1.29, "RPBE": 0.94, "ωB97M-V": 1.39}, {"member": "HfF₄(-111)", "note": "F* + Hacac → acac* + HF. acac is acetylacetonate. H goes to a terminal F of the same Hf atom.", "r²SCAN+rVV10": 0.89, "HSE06-D3(BJ)": 0.94, "rev-vdW-DF2": 0.89, "RPBE": 0.71, "ωB97M-V": 0.91}, {"member": "HfF₄(100)", "note": "F* + Hacac → acac* + HF. acac is acetylacetonate. H goes to a terminal F of the same Hf atom. In r²SCAN+rVV10 this path's own products lie 0.3 eV above the saddle. Its rise runs up to a product that has a lower form."}, {"member": "HfF₄(100) with one added HfF₄ unit", "note": "No reliable value was found."}, {"member": "InF₃(01-12)", "note": "F* + Hacac → acac* + HF. acac is acetylacetonate. H goes to a bridging F of the same In atom. In r²SCAN+rVV10 this path's own products lie 0.9 eV above the saddle. Its path ends far above the lowest product."}, {"member": "LaF₃(0001)", "note": "F* + Hacac → acac* + HF. acac is acetylacetonate. H goes to a bridging F of the same La atom. The path starts after a move of one of the surface's F, whose barrier is unknown. In r²SCAN+rVV10 this path's own products lie 0.7 eV above the saddle. No path was converged up to one of its minima, so a higher saddle may lie there. Its path ends far above the lowest product."}, {"member": "LiF(100)", "note": "F* + Hacac → acac* + HF. acac is acetylacetonate. H goes to a bridging F that isn't bonded to that Li atom. A learned potential found a lower route with no saddle. No path was converged up to one of its minima, so a higher saddle may lie there. Other bonds have also changed by the path's end. Once the gas had left, the ligand moved to another atom. Its path's highest saddle is another motion's."}, {"member": "MgF₂(110)", "note": "F* + Hacac → acac* + HF. acac is acetylacetonate. H goes to a bridging F that isn't bonded to that Mg atom. Its path ends far above the lowest product."}, {"member": "ScF₃(100) at its fivefold site", "note": "F* + Hacac → acac* + HF. acac is acetylacetonate. H goes to a terminal F that isn't bonded to that Sc atom. The path starts after a move of one of the surface's F, whose barrier is unknown. In r²SCAN+rVV10 this path's own products lie 0.1 eV above the saddle. In r²SCAN+rVV10 it is the leaving molecule's desorption (with any later settling of the surface), after the exchange, from the most strongly bound state that a separate search found, into which no path was calculated. Along the path alone it's 1.03 eV. Its own record lists a doubt.", "r²SCAN+rVV10": 1.41, "HSE06-D3(BJ)": 1.26, "rev-vdW-DF2": 1.23, "RPBE": 1.4, "ωB97M-V": 1.35}, {"member": "ScF₃(100) at its sixfold site", "note": "F* + Hacac → acac* + HF. acac is acetylacetonate. H goes to a terminal F of the same Sc atom. In r²SCAN+rVV10 this path's own products lie 0.3 eV above the saddle. No path was converged up to one of its minima, so a higher saddle may lie there. Only a part of the step has a saddle, so this path may rise further. In r²SCAN+rVV10 it is the leaving molecule's desorption (with any later settling of the surface), after the exchange, from the most strongly bound state that a separate search found, into which no path was calculated. Along the path alone it's 1.03 eV. Its own record lists a doubt.", "r²SCAN+rVV10": 1.35, "HSE06-D3(BJ)": 1.22, "rev-vdW-DF2": 1.16, "RPBE": 1.18, "ωB97M-V": 1.28}, {"member": "SnF₄(001)", "note": "F* + Hacac → acac* + HF. acac is acetylacetonate. H goes to a terminal F of the same Sn atom. No path was found."}, {"member": "SrF₂(111)", "note": "F* + Hacac → acac* + HF. acac is acetylacetonate. H goes to a bridging F that isn't bonded to that Sr atom. In r²SCAN+rVV10 this path's own products lie 0.4 eV above the saddle. Its own record lists a doubt.", "r²SCAN+rVV10": 1.3, "HSE06-D3(BJ)": 1.25, "rev-vdW-DF2": 1.25, "RPBE": 1.18, "ωB97M-V": 1.24}, {"member": "YF₃(010)", "note": "F* + Hacac → acac* + HF. acac is acetylacetonate. H goes to a bridging F of the same Y atom. In r²SCAN+rVV10 this path's own products lie 0.8 eV above the saddle.", "r²SCAN+rVV10": 1.34, "HSE06-D3(BJ)": 1.13, "rev-vdW-DF2": 1.14, "RPBE": 0.78, "ωB97M-V": 1.3}, {"member": "ZnF₂(110)", "note": "F* + Hacac → acac* + HF. acac is acetylacetonate. H goes to a bridging F that isn't bonded to that Zn atom. In r²SCAN+rVV10 this path's own products lie 0.9 eV above the saddle. Its path ends far above the lowest product."}, {"member": "ZnF₂(110) with one added ZnF₂ unit", "note": "F* + Hacac → acac* + HF. acac is acetylacetonate. H goes to a bridging F of the same Zn atom. In r²SCAN+rVV10 this path's own products lie 0.2 eV above the saddle. No path was converged up to one of its minima, so a higher saddle may lie there. In r²SCAN+rVV10 it is the leaving molecule's desorption (with any later settling of the surface), after the exchange, from the most strongly bound state that was found, into which no path was calculated. Along the path alone it's 0.87 eV. Its own record lists a doubt.", "r²SCAN+rVV10": 1.16, "HSE06-D3(BJ)": 0.97, "rev-vdW-DF2": 0.97, "RPBE": 0.71, "ωB97M-V": 1.04}, {"member": "amorphous AlF₃", "note": "F* + Hacac → acac* + HF. acac is acetylacetonate. H goes to a bridging F of the same Al atom. In r²SCAN+rVV10 this path's own products lie 1.3 eV above the saddle. No path was converged up to one of its minima, so a higher saddle may lie there. Its path ends far above the lowest product."}, {"member": "amorphous AlOF", "note": "F* + Hacac → acac* + HF. acac is acetylacetonate. H goes to a terminal F of the same Al atom. A learned potential found a lower route with no saddle. The path starts after a move of one of the surface's F, whose barrier is unknown. No path was converged up to one of its minima, so a higher saddle may lie there. Other bonds have also changed by the path's end. In r²SCAN+rVV10 another proposed path, which wasn't followed, has a saddle 1.0 eV lower. Its path ends far above the lowest product."}, {"member": "amorphous Al₂O₃ with 7.2 F per nm²", "note": "F* + Hacac → acac* + HF. acac is acetylacetonate. H goes to a terminal F of the same Al atom. The path starts after a move of one of the surface's F, whose barrier is unknown. No path was converged up to one of its minima, so a higher saddle may lie there. It's on the prepared surface, which can rebuild to a lower form. Its own record lists a doubt. It counts from the gas bound at another site.", "r²SCAN+rVV10": 1.28, "HSE06-D3(BJ)": 1.34, "rev-vdW-DF2": 1.29, "RPBE": 1.39, "ωB97M-V": 1.34}, {"member": "amorphous GaF₃", "note": "F* + Hacac → acac* + HF. acac is acetylacetonate. H goes to a terminal F that isn't bonded to that Ga atom. A learned potential found a lower route with no saddle. In r²SCAN+rVV10 this path's own products lie 0.8 eV above the saddle. Other bonds have also changed by the path's end. Its path ends far above the lowest product."}, {"member": "amorphous HfF₄", "note": "F* + Hacac → acac* + HF. acac is acetylacetonate. H goes to a terminal F of the same Hf atom. In r²SCAN+rVV10 this path's own products lie 0.3 eV above the saddle. No path was converged up to one of its minima, so a higher saddle may lie there. Its rise runs up to a product that has a lower form."}, {"member": "amorphous HfO₂ with 6.7 F per nm²", "note": "F* + Hacac → acac* + HF. acac is acetylacetonate. H goes to a bridging F of the same Hf atom. In r²SCAN+rVV10 this path's own products lie 0.8 eV above the saddle. No path was converged up to one of its minima, so a higher saddle may lie there. The whole face can rebuild to a lower form. Its path ends far above the lowest product."}, {"member": "amorphous SiO₂ with 4.1 F per nm²", "note": "F* + Hacac → acac* + HF. acac is acetylacetonate. H goes to a terminal F of the same Si atom. No path was converged up to one of its minima, so a higher saddle may lie there. It's on the prepared surface, which can rebuild to a lower form. Its own record lists a doubt.", "r²SCAN+rVV10": 1.16, "CCSD(T) on a cluster": 1.22, "HSE06-D3(BJ)": 1.17, "rev-vdW-DF2": 1.12, "RPBE": 1.43, "ωB97M-V": 1.07}, {"member": "fluorinated bixbyite In₂O₃(111), with 3.4 F per nm²", "note": "F* + Hacac → acac* + HF. acac is acetylacetonate. H goes to a bridging F that isn't bonded to that In atom. Once the gas had left, the ligand moved to another atom. The path was followed only to where the leaving halogen is still bonded to the surface, so a saddle may follow, and the rise may be larger. No saddle was found on its path. Its own record lists a doubt. It counts from the gas bound at another site.", "r²SCAN+rVV10": 1.51, "HSE06-D3(BJ)": 1.36, "rev-vdW-DF2": 1.35, "RPBE": 0.84, "ωB97M-V": 1.4}, {"member": "fluorinated bixbyite Y₂O₃(111), with 3.1 F per nm²", "note": "F* + Hacac → acac* + HF. acac is acetylacetonate. H goes to a bridging F that isn't bonded to that Y atom. Once the gas had left, the ligand moved to another atom. The path was followed only to where the leaving halogen is still bonded to the surface, so a saddle may follow, and the rise may be larger. No saddle was found on its path. Its own record lists a doubt. It counts from the gas bound at another site. ", "r²SCAN+rVV10": 1.63, "HSE06-D3(BJ)": 1.56, "rev-vdW-DF2": 1.54, "RPBE": 1.17, "ωB97M-V": 1.59}, {"member": "fluorinated monoclinic HfO₂(-111), with 18.3 F per nm²", "note": "F* + Hacac → acac* + HF. acac is acetylacetonate. H goes to a bridging F that isn't bonded to that Hf atom. It's on the prepared surface, which can rebuild to a lower form. No path was found."}, {"member": "fluorinated monoclinic ZrO₂(-111), with 18.0 F per nm²", "note": "F* + Hacac → acac* + HF. acac is acetylacetonate. H goes to a terminal F that isn't bonded to that Zr atom. In r²SCAN+rVV10 this path's own products lie 0.1 eV above the saddle. Other bonds have also changed by the path's end. It's on the prepared surface, which can rebuild to a lower form. Its rise runs up to a product that has a lower form."}, {"member": "fluorinated rutile SnO₂(110), with 9.3 F per nm²", "note": "F* + Hacac → acac* + HF. acac is acetylacetonate. H goes to a terminal F of the same Sn atom. The gap all but closes on the way. No path was found."}, {"member": "fluorinated wurtzite ZnO(10-10), with 11.9 F per nm²", "note": "F* + Hacac → acac* + HF. acac is acetylacetonate. H goes to a bridging F of the same Zn atom. The path starts after a move of one of the surface's F, whose barrier is unknown. In r²SCAN+rVV10 this path's own products lie 0.2 eV above the saddle. No path was converged up to one of its minima, so a higher saddle may lie there. It's on the prepared surface, which can rebuild to a lower form. Its path ends far above the lowest product."}, {"member": "fluorinated α-Al₂O₃(0001), with 10.2 F per nm²", "note": "F* + Hacac → acac* + HF. acac is acetylacetonate. H goes to a terminal F of the same Al atom. It's on the prepared surface, which can rebuild to a lower form. Its own record lists a doubt.", "r²SCAN+rVV10": 0.75, "HSE06-D3(BJ)": 0.79, "rev-vdW-DF2": 0.73, "RPBE": 0.87, "ωB97M-V": 0.8}, {"member": "fluorinated α-Al₂O₃(0001), with 15.3 F per nm²", "note": "F* + Hacac → acac* + HF. acac is acetylacetonate. H goes to a bridging F that isn't bonded to that Al atom. The path also pulls the metal atom from its site. In r²SCAN+rVV10 this path's own products lie 1.0 eV above the saddle. No path was converged up to one of its minima, so a higher saddle may lie there. In r²SCAN+rVV10 another proposed path, which wasn't followed, has a saddle 1.1 eV lower. Its path ends far above the lowest product."}, {"member": "fluorinated β-Ga₂O₃(010), with 11.6 F per nm²", "note": "F* + Hacac → acac* + HF. acac is acetylacetonate. H goes to a terminal F that isn't bonded to that Ga atom. In r²SCAN+rVV10 this path's own products lie 0.3 eV above the saddle. It's on the prepared surface, which can rebuild to a lower form. Its rise runs up to a product that has a lower form."}, {"member": "α-AlF₃(01-12) at its fivefold site", "note": "F* + Hacac → acac* + HF. acac is acetylacetonate. H goes to a terminal F that isn't bonded to that Al atom. No path was found."}, {"member": "α-AlF₃(01-12) at its sixfold site", "note": "F* + Hacac → acac* + HF. acac is acetylacetonate. H goes to a terminal F of the same Al atom. Its own record lists a doubt. It counts from the gas bound at another site.", "r²SCAN+rVV10": 2.15, "HSE06-D3(BJ)": 2.19, "rev-vdW-DF2": 2.1, "RPBE": 2.39, "ωB97M-V": 2.16}, {"member": "α-AlF₃(01-12) with one added AlF₃ unit", "note": "F* + Hacac → acac* + HF. acac is acetylacetonate. H goes to a bridging F of the same Al atom. No path was converged up to one of its minima, so a higher saddle may lie there. In r²SCAN+rVV10 another proposed path, which the kept run didn't follow, has a saddle 0.7 eV lower. Its own record lists a doubt. It counts from the gas bound at another site. Its saddle is very loose, or another motion's.", "r²SCAN+rVV10": 1.88, "HSE06-D3(BJ)": 1.81, "rev-vdW-DF2": 1.63, "RPBE": 1.41, "ωB97M-V": 1.79}, {"member": "α-AlF₃(11-20)", "note": "F* + Hacac → acac* + HF. acac is acetylacetonate. H goes to a terminal F of the same Al atom. In r²SCAN+rVV10 this path's own products lie 0.7 eV above the saddle. Its path ends far above the lowest product."}, {"member": "α-cristobalite SiO₂(101) with 4.9 F per nm²", "note": "F* + Hacac → acac* + HF. acac is acetylacetonate. H goes to a terminal F of the same Si atom. In r²SCAN+rVV10 this path's own products lie 0.2 eV above the saddle. Its path ends far above the lowest product."}, {"member": "β-Si₃N₄(0001) with 6.0 F and 6.0 NH per nm²", "note": "F* + Hacac → acac* + HF. acac is acetylacetonate. H goes to a terminal F of the same Si atom. Its own record lists a doubt.", "r²SCAN+rVV10": 2.08, "CCSD(T) on a cluster": 2.28, "HSE06-D3(BJ)": 2.14, "rev-vdW-DF2": 1.98, "RPBE": 2.59, "ωB97M-V": 2.13}, {"member": "β-ZrF₄(-111)", "note": "F* + Hacac → acac* + HF. acac is acetylacetonate. H goes to a terminal F of the same Zr atom. In r²SCAN+rVV10 this path's own products lie 0.2 eV above the saddle. No path was converged up to one of its minima, so a higher saddle may lie there. Its own record lists a doubt. It counts from the gas bound at another site.", "r²SCAN+rVV10": 1.17, "HSE06-D3(BJ)": 1.06, "rev-vdW-DF2": 1.04, "RPBE": 1.07, "ωB97M-V": 1.13}, {"member": "β-ZrF₄(100)", "note": "F* + Hacac → acac* + HF. acac is acetylacetonate. H goes to a terminal F of the same Zr atom. In r²SCAN+rVV10 this path's own products lie 0.3 eV above the saddle. Its rise runs up to a product that has a lower form."}, {"member": "β-ZrF₄(100) with one added ZrF₄ unit", "note": "F* + Hacac → acac* + HF. acac is acetylacetonate. H goes to a terminal F that isn't bonded to that Zr atom. The path also pulls the metal atom from its site. The path starts after a move of one of the surface's F, whose barrier is unknown. In r²SCAN+rVV10 this path's own products lie 0.5 eV above the saddle. No path was converged up to one of its minima, so a higher saddle may lie there. Its path ends far above the lowest product."}], "agreement": {"margin": 0.03, "all methods but RPBE and CCSD(T) on a cluster": {"on_each_member's_sign": {"agree": 18, "disagree": 0}, "on_each_pair's_order": {"agree": 127, "disagree": 11, "too_close_to_tell": 15}}, "all methods": {"on_each_member's_sign": {"agree": 18, "disagree": 0}, "on_each_pair's_order": {"agree": 96, "disagree": 42, "too_close_to_tell": 15}}, "HSE06-D3(BJ) against r²SCAN+rVV10": {"on_each_member's_sign": {"agree": 18, "disagree": 0}, "on_each_pair's_order": {"agree": 132, "disagree": 7, "too_close_to_tell": 14}, "mean_difference": -0.0561, "mean_absolute_difference_as_percent_of_the_mean_size": 6.1, "mean_absolute_difference_in_changes_between_members_as_percent_of_their_mean_size": 25.1}, "rev-vdW-DF2 against r²SCAN+rVV10": {"on_each_member's_sign": {"agree": 18, "disagree": 0}, "on_each_pair's_order": {"agree": 133, "disagree": 9, "too_close_to_tell": 11}, "mean_difference": -0.112, "mean_absolute_difference_as_percent_of_the_mean_size": 8.1, "mean_absolute_difference_in_changes_between_members_as_percent_of_their_mean_size": 24.5}, "ωB97M-V against r²SCAN+rVV10": {"on_each_member's_sign": {"agree": 18, "disagree": 0}, "on_each_pair's_order": {"agree": 138, "disagree": 2, "too_close_to_tell": 13}, "mean_difference": -0.0472, "mean_absolute_difference_as_percent_of_the_mean_size": 4.9, "mean_absolute_difference_in_changes_between_members_as_percent_of_their_mean_size": 17.5}, "RPBE against r²SCAN+rVV10": {"on_each_member's_sign": {"agree": 18, "disagree": 0}, "on_each_pair's_order": {"agree": 101, "disagree": 36, "too_close_to_tell": 16}, "mean_difference": -0.156, "mean_absolute_difference_as_percent_of_the_mean_size": 21.1, "mean_absolute_difference_in_changes_between_members_as_percent_of_their_mean_size": 92.7}, "CCSD(T) on a cluster against r²SCAN+rVV10": {"on_each_member's_sign": {"agree": 2, "disagree": 0}, "on_each_pair's_order": {"agree": 1, "disagree": 0}, "mean_difference": 0.13, "mean_absolute_difference_as_percent_of_the_mean_size": 8.0, "mean_absolute_difference_in_changes_between_members_as_percent_of_their_mean_size": 15.2}}}, {"quantity": "the saddle's energy from the gas, in eV"}, {"quantity": "the adsorption energy, in eV", "methods_and_checks": [{"for": ["AlN(0001), with three F for every four top Al atoms", "BaF₂(111)", "CaF₂(111)", "GaF₃(01-12) at its fivefold site", "GaF₃(01-12) at its sixfold site", "GaF₃(01-12) with one added GaF₃ unit", "GaN(0001), with three F for every four top Ga atoms", "HfF₄(-111)", "HfF₄(100)", "HfF₄(100) with one added HfF₄ unit", "InF₃(01-12)", "LaF₃(0001)", "LiF(100)", "MgF₂(110)", "ScF₃(100) at its fivefold site", "ScF₃(100) at its sixfold site", "SnF₄(001)", "SrF₂(111)", "YF₃(010)", "ZnF₂(110)", "ZnF₂(110) with one added ZnF₂ unit", "amorphous AlF₃", "amorphous AlOF", "amorphous Al₂O₃ with 7.2 F per nm²", "amorphous GaF₃", "amorphous HfF₄", "amorphous HfO₂ with 6.7 F per nm²", "fluorinated bixbyite In₂O₃(111), with 3.4 F per nm²", "fluorinated bixbyite Y₂O₃(111), with 3.1 F per nm²", "fluorinated monoclinic HfO₂(-111), with 18.3 F per nm²", "fluorinated monoclinic ZrO₂(-111), with 18.0 F per nm²", "fluorinated rutile SnO₂(110), with 9.3 F per nm²", "fluorinated wurtzite ZnO(10-10), with 11.9 F per nm²", "fluorinated α-Al₂O₃(0001), with 10.2 F per nm²", "fluorinated α-Al₂O₃(0001), with 15.3 F per nm²", "fluorinated β-Ga₂O₃(010), with 11.6 F per nm²", "α-AlF₃(01-12) at its fivefold site", "α-AlF₃(01-12) at its sixfold site", "α-AlF₃(01-12) with one added AlF₃ unit", "α-AlF₃(11-20)", "β-ZrF₄(-111)", "β-ZrF₄(100)", "β-ZrF₄(100) with one added ZrF₄ unit"], "about": "A model of a step in thermal atomic layer etching. Materials and reagents are varied systematically, so this pair needn't be a known or workable etch. A star marks what is bound to the surface. Each gas is the one written molecule, though some would condense or form dimers, as those of Al and Ga do strongly. Plane-wave PAW DFT on slabs in the DFT code, with no zero-point terms. A learned potential proposed the structures, r²SCAN+rVV10 converged them, and any other method is a single point on those. This sort missed our check against the temperatures at which chlorosilanes begin to exchange Cl for F on fluoride powders, which tests only an order. Over 14 cases, the path's highest point over the free reagent in r²SCAN+rVV10 put 16 of 22 like pairs (73%) in the measured order, where the mark was 75% and chance gives 50%. No other reagent or sort of surface was tested. Si(CH₃)₄, which doesn't react, lay above SiCl₄ on 5 of the 5 fluorides that have both values, where the mark was 5 of 6. No single step's measured barrier was found. RPBE has no dispersion term, so can put a state that dispersion binds, as it does a large adsorbed molecule, far too high. The methods' agreement is therefore also counted without it. A search with twice the effort and another seed led DFT to a highest saddle or a product over 0.1 eV lower in 8 of 28 repeated cases (by up to 1.19 eV), and to another sort of outcome in 3. On bare oxides alone, it found a lower one in 4 of 7. "}, {"for": ["amorphous SiO₂ with 4.1 F per nm²", "α-cristobalite SiO₂(101) with 4.9 F per nm²", "β-Si₃N₄(0001) with 6.0 F and 6.0 NH per nm²"], "about": "A model of a step in thermal atomic layer etching. Materials and reagents are varied systematically, so this pair needn't be a known or workable etch. A star marks what is bound to the surface. Each gas is the one written molecule, though some would condense or form dimers, as those of Al and Ga do strongly. Plane-wave PAW DFT on slabs in the DFT code, with no zero-point terms. A learned potential proposed the structures, r²SCAN+rVV10 converged them, and any other method is a single point on those. This sort missed our check against the temperatures at which chlorosilanes begin to exchange Cl for F on fluoride powders, which tests only an order. Over 14 cases, the path's highest point over the free reagent in r²SCAN+rVV10 put 16 of 22 like pairs (73%) in the measured order, where the mark was 75% and chance gives 50%. No other reagent or sort of surface was tested. Si(CH₃)₄, which doesn't react, lay above SiCl₄ on 5 of the 5 fluorides that have both values, where the mark was 5 of 6. No single step's measured barrier was found. RPBE has no dispersion term, so can put a state that dispersion binds, as it does a large adsorbed molecule, far too high. The methods' agreement is therefore also counted without it. A value “on a cluster” is a hybrid's on the slab, corrected to the named method on a cluster that is cut from it, and so isn't independent of that hybrid's. A search with twice the effort and another seed led DFT to a highest saddle or a product over 0.1 eV lower in 8 of 28 repeated cases (by up to 1.19 eV), and to another sort of outcome in 3. On bare oxides alone, it found a lower one in 4 of 7. "}], "members": [{"member": "AlN(0001), with three F for every four top Al atoms", "note": "F* + Hacac → acac* + HF. acac is acetylacetonate. Its own record lists a doubt.", "r²SCAN+rVV10": -3.83, "HSE06-D3(BJ)": -3.8, "rev-vdW-DF2": -3.3, "RPBE": -1.9, "ωB97M-V": -3.74}, {"member": "BaF₂(111)", "note": "F* + Hacac → acac* + HF. acac is acetylacetonate. Its own record lists a doubt.", "r²SCAN+rVV10": -0.85, "HSE06-D3(BJ)": -0.91, "rev-vdW-DF2": -0.7, "RPBE": 0.07, "ωB97M-V": -0.88}, {"member": "CaF₂(111)", "note": "F* + Hacac → acac* + HF. acac is acetylacetonate. Its own record lists a doubt.", "r²SCAN+rVV10": -0.9, "HSE06-D3(BJ)": -0.9, "rev-vdW-DF2": -0.7, "RPBE": 0.17, "ωB97M-V": -0.9}, {"member": "GaF₃(01-12) at its fivefold site", "note": "F* + Hacac → acac* + HF. acac is acetylacetonate.", "r²SCAN+rVV10": -2.27, "HSE06-D3(BJ)": -2.02, "rev-vdW-DF2": -1.9, "RPBE": -0.79, "ωB97M-V": -2.22}, {"member": "GaF₃(01-12) at its sixfold site", "note": "F* + Hacac → acac* + HF. acac is acetylacetonate.", "r²SCAN+rVV10": -2.27, "HSE06-D3(BJ)": -2.02, "rev-vdW-DF2": -1.9, "RPBE": -0.81, "ωB97M-V": -2.22}, {"member": "GaF₃(01-12) with one added GaF₃ unit", "note": "F* + Hacac → acac* + HF. acac is acetylacetonate. Its own record lists a doubt.", "r²SCAN+rVV10": -2.25, "HSE06-D3(BJ)": -1.98, "rev-vdW-DF2": -1.88, "RPBE": -0.72, "ωB97M-V": -2.2}, {"member": "GaN(0001), with three F for every four top Ga atoms", "note": "F* + Hacac → acac* + HF. acac is acetylacetonate. Its own record lists a doubt.", "r²SCAN+rVV10": -3.01, "HSE06-D3(BJ)": -3.08, "rev-vdW-DF2": -2.5, "RPBE": -1.22, "ωB97M-V": -3.01}, {"member": "HfF₄(-111)", "note": "F* + Hacac → acac* + HF. acac is acetylacetonate.", "r²SCAN+rVV10": -1.75, "HSE06-D3(BJ)": -1.59, "rev-vdW-DF2": -1.42, "RPBE": -0.13, "ωB97M-V": -1.71}, {"member": "HfF₄(100)", "note": "F* + Hacac → acac* + HF. acac is acetylacetonate. Its own record lists a doubt.", "r²SCAN+rVV10": -2.1, "HSE06-D3(BJ)": -1.89, "rev-vdW-DF2": -1.7, "RPBE": -0.38, "ωB97M-V": -2.17}, {"member": "HfF₄(100) with one added HfF₄ unit", "note": "F* + Hacac → acac* + HF. acac is acetylacetonate. Its starting surface lies 0.1 eV above its lowest form. Its own record lists a doubt.", "r²SCAN+rVV10": -2.12, "HSE06-D3(BJ)": -1.88, "rev-vdW-DF2": -1.68, "RPBE": -0.06, "ωB97M-V": -2.19}, {"member": "InF₃(01-12)", "note": "F* + Hacac → acac* + HF. acac is acetylacetonate. Its own record lists a doubt.", "r²SCAN+rVV10": -1.27, "HSE06-D3(BJ)": -1.02, "rev-vdW-DF2": -0.93, "RPBE": 0.34, "ωB97M-V": -1.19}, {"member": "LaF₃(0001)", "note": "F* + Hacac → acac* + HF. acac is acetylacetonate. Its own record lists a doubt.", "r²SCAN+rVV10": -1.3, "HSE06-D3(BJ)": -1.28, "rev-vdW-DF2": -1.06, "RPBE": 0.03, "ωB97M-V": -1.38}, {"member": "LiF(100)", "note": "F* + Hacac → acac* + HF. acac is acetylacetonate. Once the gas had left, the ligand moved to another atom. Its own record lists a doubt.", "r²SCAN+rVV10": -0.67, "HSE06-D3(BJ)": -0.79, "rev-vdW-DF2": -0.5, "RPBE": 0.27, "ωB97M-V": -0.65}, {"member": "MgF₂(110)", "note": "F* + Hacac → acac* + HF. acac is acetylacetonate. Its own record lists a doubt.", "r²SCAN+rVV10": -1.92, "HSE06-D3(BJ)": -1.81, "rev-vdW-DF2": -1.62, "RPBE": -0.47, "ωB97M-V": -1.88}, {"member": "ScF₃(100) at its fivefold site", "note": "F* + Hacac → acac* + HF. acac is acetylacetonate. Its own record lists a doubt.", "r²SCAN+rVV10": -1.89, "HSE06-D3(BJ)": -1.81, "rev-vdW-DF2": -1.62, "RPBE": -0.74, "ωB97M-V": -1.94}, {"member": "ScF₃(100) at its sixfold site", "note": "F* + Hacac → acac* + HF. acac is acetylacetonate. Its own record lists a doubt.", "r²SCAN+rVV10": -1.89, "HSE06-D3(BJ)": -1.81, "rev-vdW-DF2": -1.62, "RPBE": -0.73, "ωB97M-V": -1.94}, {"member": "SnF₄(001)", "note": "F* + Hacac → acac* + HF. acac is acetylacetonate.", "r²SCAN+rVV10": -1.55, "HSE06-D3(BJ)": -1.26, "rev-vdW-DF2": -1.53, "RPBE": -0.72, "ωB97M-V": -1.53}, {"member": "SrF₂(111)", "note": "F* + Hacac → acac* + HF. acac is acetylacetonate. Its own record lists a doubt.", "r²SCAN+rVV10": -0.9, "HSE06-D3(BJ)": -0.93, "rev-vdW-DF2": -0.72, "RPBE": 0.1, "ωB97M-V": -0.91}, {"member": "YF₃(010)", "note": "F* + Hacac → acac* + HF. acac is acetylacetonate.", "r²SCAN+rVV10": -1.37, "HSE06-D3(BJ)": -1.24, "rev-vdW-DF2": -1.08, "RPBE": 0.12, "ωB97M-V": -1.43}, {"member": "ZnF₂(110)", "note": "F* + Hacac → acac* + HF. acac is acetylacetonate. Its own record lists a doubt.", "r²SCAN+rVV10": -1.86, "HSE06-D3(BJ)": -1.57, "rev-vdW-DF2": -1.46, "RPBE": -0.14, "ωB97M-V": -1.74}, {"member": "ZnF₂(110) with one added ZnF₂ unit", "note": "F* + Hacac → acac* + HF. acac is acetylacetonate. Its own record lists a doubt.", "r²SCAN+rVV10": -1.81, "HSE06-D3(BJ)": -1.63, "rev-vdW-DF2": -1.53, "RPBE": -0.42, "ωB97M-V": -1.8}, {"member": "amorphous AlF₃", "note": "F* + Hacac → acac* + HF. acac is acetylacetonate. Its own record lists a doubt.", "r²SCAN+rVV10": -2.22, "HSE06-D3(BJ)": -2.09, "rev-vdW-DF2": -1.93, "RPBE": -1.02, "ωB97M-V": -2.19}, {"member": "amorphous AlOF", "note": "F* + Hacac → acac* + HF. acac is acetylacetonate. Its starting surface lies 0.2 eV above its lowest form. Its own record lists a doubt.", "r²SCAN+rVV10": -2.16, "HSE06-D3(BJ)": -2.05, "rev-vdW-DF2": -1.98, "RPBE": -1.27, "ωB97M-V": -2.17}, {"member": "amorphous Al₂O₃ with 7.2 F per nm²", "note": "F* + Hacac → acac* + HF. acac is acetylacetonate. It's on the prepared surface, which can rebuild to a lower form. Its own record lists a doubt.", "r²SCAN+rVV10": -1.75, "HSE06-D3(BJ)": -1.71, "rev-vdW-DF2": -1.58, "RPBE": -0.91, "ωB97M-V": -1.76}, {"member": "amorphous GaF₃", "note": "F* + Hacac → acac* + HF. acac is acetylacetonate. Its own record lists a doubt.", "r²SCAN+rVV10": -1.58, "HSE06-D3(BJ)": -1.44, "rev-vdW-DF2": -1.38, "RPBE": -0.31, "ωB97M-V": -1.56}, {"member": "amorphous HfF₄", "note": "F* + Hacac → acac* + HF. acac is acetylacetonate. Its own record lists a doubt.", "r²SCAN+rVV10": -1.82, "HSE06-D3(BJ)": -1.69, "rev-vdW-DF2": -1.5, "RPBE": -0.48, "ωB97M-V": -1.82}, {"member": "amorphous HfO₂ with 6.7 F per nm²", "note": "F* + Hacac → acac* + HF. acac is acetylacetonate. The whole face can rebuild to a lower form. Its starting surface lies 0.2 eV above its lowest form. Its own record lists a doubt.", "r²SCAN+rVV10": -1.64, "HSE06-D3(BJ)": -1.62, "rev-vdW-DF2": -1.38, "RPBE": -0.56, "ωB97M-V": -1.63}, {"member": "amorphous SiO₂ with 4.1 F per nm²", "note": "F* + Hacac → acac* + HF. acac is acetylacetonate. It's on the prepared surface, which can rebuild to a lower form. Its own record lists a doubt.", "r²SCAN+rVV10": -0.69, "CCSD(T) on a cluster": -0.69, "HSE06-D3(BJ)": -0.67, "rev-vdW-DF2": -0.57, "RPBE": 0.4, "ωB97M-V": -0.7}, {"member": "fluorinated bixbyite In₂O₃(111), with 3.4 F per nm²", "note": "F* + Hacac → acac* + HF. acac is acetylacetonate. Once the gas had left, the ligand moved to another atom. Its own record lists a doubt.", "r²SCAN+rVV10": -1.75, "HSE06-D3(BJ)": -1.72, "rev-vdW-DF2": -1.41, "RPBE": -0.22, "ωB97M-V": -1.76}, {"member": "fluorinated bixbyite Y₂O₃(111), with 3.1 F per nm²", "note": "F* + Hacac → acac* + HF. acac is acetylacetonate. Once the gas had left, the ligand moved to another atom. Its own record lists a doubt.", "r²SCAN+rVV10": -1.62, "HSE06-D3(BJ)": -1.74, "rev-vdW-DF2": -1.44, "RPBE": -0.47, "ωB97M-V": -1.67}, {"member": "fluorinated monoclinic HfO₂(-111), with 18.3 F per nm²", "note": "F* + Hacac → acac* + HF. acac is acetylacetonate. It's on the prepared surface, which can rebuild to a lower form. Its own record lists a doubt.", "r²SCAN+rVV10": -1.44, "HSE06-D3(BJ)": -1.48, "rev-vdW-DF2": -1.15, "RPBE": 0.11, "ωB97M-V": -1.52}, {"member": "fluorinated monoclinic ZrO₂(-111), with 18.0 F per nm²", "note": "F* + Hacac → acac* + HF. acac is acetylacetonate. It's on the prepared surface, which can rebuild to a lower form. Its own record lists a doubt.", "r²SCAN+rVV10": -1.31, "HSE06-D3(BJ)": -1.39, "rev-vdW-DF2": -1.09, "RPBE": 0.04, "ωB97M-V": -1.38}, {"member": "fluorinated rutile SnO₂(110), with 9.3 F per nm²", "note": "F* + Hacac → acac* + HF. acac is acetylacetonate. The gap all but closes on the way. Its own record lists a doubt.", "r²SCAN+rVV10": -1.02, "HSE06-D3(BJ)": -0.85, "rev-vdW-DF2": -0.76, "RPBE": 0.3}, {"member": "fluorinated wurtzite ZnO(10-10), with 11.9 F per nm²", "note": "F* + Hacac → acac* + HF. acac is acetylacetonate. It's on the prepared surface, which can rebuild to a lower form. Its own record lists a doubt.", "r²SCAN+rVV10": -1.28, "HSE06-D3(BJ)": -1.09, "rev-vdW-DF2": -0.94, "RPBE": 0.28, "ωB97M-V": -1.24}, {"member": "fluorinated α-Al₂O₃(0001), with 10.2 F per nm²", "note": "F* + Hacac → acac* + HF. acac is acetylacetonate. It's on the prepared surface, which can rebuild to a lower form. Its own record lists a doubt.", "r²SCAN+rVV10": -1.91, "HSE06-D3(BJ)": -1.8, "rev-vdW-DF2": -1.59, "RPBE": -0.51, "ωB97M-V": -1.92}, {"member": "fluorinated α-Al₂O₃(0001), with 15.3 F per nm²", "note": "F* + Hacac → acac* + HF. acac is acetylacetonate. Its own record lists a doubt.", "r²SCAN+rVV10": -0.48, "HSE06-D3(BJ)": -0.51, "rev-vdW-DF2": -0.39, "RPBE": 0.29, "ωB97M-V": -0.5}, {"member": "fluorinated β-Ga₂O₃(010), with 11.6 F per nm²", "note": "F* + Hacac → acac* + HF. acac is acetylacetonate. It's on the prepared surface, which can rebuild to a lower form. Its own record lists a doubt.", "r²SCAN+rVV10": -2.06, "HSE06-D3(BJ)": -1.88, "rev-vdW-DF2": -1.69, "RPBE": -0.44, "ωB97M-V": -2.05}, {"member": "α-AlF₃(01-12) at its fivefold site", "note": "F* + Hacac → acac* + HF. acac is acetylacetonate.", "r²SCAN+rVV10": -2.41, "HSE06-D3(BJ)": -2.22, "rev-vdW-DF2": -2.08, "RPBE": -0.99, "ωB97M-V": -2.38}, {"member": "α-AlF₃(01-12) at its sixfold site", "note": "F* + Hacac → acac* + HF. acac is acetylacetonate. Its own record lists a doubt.", "r²SCAN+rVV10": -2.41, "HSE06-D3(BJ)": -2.22, "rev-vdW-DF2": -2.08, "RPBE": -0.99, "ωB97M-V": -2.38}, {"member": "α-AlF₃(01-12) with one added AlF₃ unit", "note": "F* + Hacac → acac* + HF. acac is acetylacetonate. Its own record lists a doubt.", "r²SCAN+rVV10": -2.33, "HSE06-D3(BJ)": -2.15, "rev-vdW-DF2": -2.0, "RPBE": -0.91, "ωB97M-V": -2.29}, {"member": "α-AlF₃(11-20)", "note": "F* + Hacac → acac* + HF. acac is acetylacetonate. Its own record lists a doubt.", "r²SCAN+rVV10": -2.48, "HSE06-D3(BJ)": -2.27, "rev-vdW-DF2": -2.12, "RPBE": -0.96, "ωB97M-V": -2.45}, {"member": "α-cristobalite SiO₂(101) with 4.9 F per nm²", "note": "F* + Hacac → acac* + HF. acac is acetylacetonate. Its own record lists a doubt.", "r²SCAN+rVV10": -0.56, "CCSD(T) on a cluster": -0.56, "HSE06-D3(BJ)": -0.52, "rev-vdW-DF2": -0.45, "RPBE": 0.21, "ωB97M-V": -0.56}, {"member": "β-Si₃N₄(0001) with 6.0 F and 6.0 NH per nm²", "note": "F* + Hacac → acac* + HF. acac is acetylacetonate. Its own record lists a doubt.", "r²SCAN+rVV10": -0.62, "CCSD(T) on a cluster": -0.65, "HSE06-D3(BJ)": -0.58, "rev-vdW-DF2": -0.49, "RPBE": 0.25, "ωB97M-V": -0.65}, {"member": "β-ZrF₄(-111)", "note": "F* + Hacac → acac* + HF. acac is acetylacetonate. Its own record lists a doubt.", "r²SCAN+rVV10": -1.57, "HSE06-D3(BJ)": -1.46, "rev-vdW-DF2": -1.29, "RPBE": -0.13, "ωB97M-V": -1.61}, {"member": "β-ZrF₄(100)", "note": "F* + Hacac → acac* + HF. acac is acetylacetonate. Its own record lists a doubt.", "r²SCAN+rVV10": -1.93, "HSE06-D3(BJ)": -1.74, "rev-vdW-DF2": -1.56, "RPBE": -0.25, "ωB97M-V": -1.98}, {"member": "β-ZrF₄(100) with one added ZrF₄ unit", "note": "F* + Hacac → acac* + HF. acac is acetylacetonate. Its starting surface lies 0.1 eV above its lowest form. Its own record lists a doubt.", "r²SCAN+rVV10": -1.95, "HSE06-D3(BJ)": -1.75, "rev-vdW-DF2": -1.56, "RPBE": 0.05, "ωB97M-V": -2.02}], "agreement": {"margin": 0.03, "all methods but RPBE and CCSD(T) on a cluster": {"on_each_member's_sign": {"agree": 46, "disagree": 0}, "on_each_pair's_order": {"agree": 924, "disagree": 43, "too_close_to_tell": 68}}, "all methods": {"on_each_member's_sign": {"agree": 30, "disagree": 15, "too_close_to_tell": 1}, "on_each_pair's_order": {"agree": 808, "disagree": 150, "too_close_to_tell": 77}}, "HSE06-D3(BJ) against r²SCAN+rVV10": {"on_each_member's_sign": {"agree": 46, "disagree": 0}, "on_each_pair's_order": {"agree": 953, "disagree": 27, "too_close_to_tell": 55}, "mean_difference": 0.107, "mean_absolute_difference_as_percent_of_the_mean_size": 7.6, "mean_absolute_difference_in_changes_between_members_as_percent_of_their_mean_size": 17.7}, "rev-vdW-DF2 against r²SCAN+rVV10": {"on_each_member's_sign": {"agree": 46, "disagree": 0}, "on_each_pair's_order": {"agree": 958, "disagree": 18, "too_close_to_tell": 59}, "mean_difference": 0.283, "mean_absolute_difference_as_percent_of_the_mean_size": 16.5, "mean_absolute_difference_in_changes_between_members_as_percent_of_their_mean_size": 16.6}, "ωB97M-V against r²SCAN+rVV10": {"on_each_member's_sign": {"agree": 45, "disagree": 0}, "on_each_pair's_order": {"agree": 934, "disagree": 2, "too_close_to_tell": 54}, "mean_difference": -0.00156, "mean_absolute_difference_as_percent_of_the_mean_size": 2.2, "mean_absolute_difference_in_changes_between_members_as_percent_of_their_mean_size": 7.3}, "RPBE against r²SCAN+rVV10": {"on_each_member's_sign": {"agree": 30, "disagree": 15, "too_close_to_tell": 1}, "on_each_pair's_order": {"agree": 829, "disagree": 136, "too_close_to_tell": 70}, "mean_difference": 1.35, "mean_absolute_difference_as_percent_of_the_mean_size": 78.9, "mean_absolute_difference_in_changes_between_members_as_percent_of_their_mean_size": 50.7}, "CCSD(T) on a cluster against r²SCAN+rVV10": {"on_each_member's_sign": {"agree": 3, "disagree": 0}, "on_each_pair's_order": {"agree": 3, "disagree": 0}, "mean_difference": -0.01, "mean_absolute_difference_as_percent_of_the_mean_size": 1.6, "mean_absolute_difference_in_changes_between_members_as_percent_of_their_mean_size": 23.1}}}, {"quantity": "the reaction energy, in eV", "methods_and_checks": [{"for": ["AlN(0001), with three F for every four top Al atoms", "BaF₂(111)", "CaF₂(111)", "GaF₃(01-12) at its fivefold site", "GaF₃(01-12) at its sixfold site", "GaF₃(01-12) with one added GaF₃ unit", "GaN(0001), with three F for every four top Ga atoms", "HfF₄(-111)", "HfF₄(100)", "HfF₄(100) with one added HfF₄ unit", "InF₃(01-12)", "LaF₃(0001)", "LiF(100)", "MgF₂(110)", "ScF₃(100) at its fivefold site", "ScF₃(100) at its sixfold site", "SnF₄(001)", "SrF₂(111)", "YF₃(010)", "ZnF₂(110)", "ZnF₂(110) with one added ZnF₂ unit", "amorphous AlF₃", "amorphous AlOF", "amorphous Al₂O₃ with 7.2 F per nm²", "amorphous GaF₃", "amorphous HfF₄", "amorphous HfO₂ with 6.7 F per nm²", "fluorinated bixbyite In₂O₃(111), with 3.4 F per nm²", "fluorinated bixbyite Y₂O₃(111), with 3.1 F per nm²", "fluorinated monoclinic HfO₂(-111), with 18.3 F per nm²", "fluorinated monoclinic ZrO₂(-111), with 18.0 F per nm²", "fluorinated rutile SnO₂(110), with 9.3 F per nm²", "fluorinated wurtzite ZnO(10-10), with 11.9 F per nm²", "fluorinated α-Al₂O₃(0001), with 10.2 F per nm²", "fluorinated α-Al₂O₃(0001), with 15.3 F per nm²", "fluorinated β-Ga₂O₃(010), with 11.6 F per nm²", "α-AlF₃(01-12) at its fivefold site", "α-AlF₃(01-12) at its sixfold site", "α-AlF₃(01-12) with one added AlF₃ unit", "α-AlF₃(11-20)", "β-ZrF₄(-111)", "β-ZrF₄(100)", "β-ZrF₄(100) with one added ZrF₄ unit"], "about": "A model of a step in thermal atomic layer etching. Materials and reagents are varied systematically, so this pair needn't be a known or workable etch. A star marks what is bound to the surface. Each gas is the one written molecule, though some would condense or form dimers, as those of Al and Ga do strongly. Plane-wave PAW DFT on slabs in the DFT code, with no zero-point terms. A learned potential proposed the structures, r²SCAN+rVV10 converged them, and any other method is a single point on those. This sort missed our check against the temperatures at which chlorosilanes begin to exchange Cl for F on fluoride powders, which tests only an order. Over 14 cases, the path's highest point over the free reagent in r²SCAN+rVV10 put 16 of 22 like pairs (73%) in the measured order, where the mark was 75% and chance gives 50%. No other reagent or sort of surface was tested. Si(CH₃)₄, which doesn't react, lay above SiCl₄ on 5 of the 5 fluorides that have both values, where the mark was 5 of 6. No single step's measured barrier was found. RPBE has no dispersion term, so can put a state that dispersion binds, as it does a large adsorbed molecule, far too high. The methods' agreement is therefore also counted without it. A search with twice the effort and another seed led DFT to a highest saddle or a product over 0.1 eV lower in 8 of 28 repeated cases (by up to 1.19 eV), and to another sort of outcome in 3. On bare oxides alone, it found a lower one in 4 of 7. "}, {"for": ["amorphous SiO₂ with 4.1 F per nm²", "α-cristobalite SiO₂(101) with 4.9 F per nm²", "β-Si₃N₄(0001) with 6.0 F and 6.0 NH per nm²"], "about": "A model of a step in thermal atomic layer etching. Materials and reagents are varied systematically, so this pair needn't be a known or workable etch. A star marks what is bound to the surface. Each gas is the one written molecule, though some would condense or form dimers, as those of Al and Ga do strongly. Plane-wave PAW DFT on slabs in the DFT code, with no zero-point terms. A learned potential proposed the structures, r²SCAN+rVV10 converged them, and any other method is a single point on those. This sort missed our check against the temperatures at which chlorosilanes begin to exchange Cl for F on fluoride powders, which tests only an order. Over 14 cases, the path's highest point over the free reagent in r²SCAN+rVV10 put 16 of 22 like pairs (73%) in the measured order, where the mark was 75% and chance gives 50%. No other reagent or sort of surface was tested. Si(CH₃)₄, which doesn't react, lay above SiCl₄ on 5 of the 5 fluorides that have both values, where the mark was 5 of 6. No single step's measured barrier was found. RPBE has no dispersion term, so can put a state that dispersion binds, as it does a large adsorbed molecule, far too high. The methods' agreement is therefore also counted without it. A value “on a cluster” is a hybrid's on the slab, corrected to the named method on a cluster that is cut from it, and so isn't independent of that hybrid's. A search with twice the effort and another seed led DFT to a highest saddle or a product over 0.1 eV lower in 8 of 28 repeated cases (by up to 1.19 eV), and to another sort of outcome in 3. On bare oxides alone, it found a lower one in 4 of 7. "}], "members": [{"member": "AlN(0001), with three F for every four top Al atoms", "note": "F* + Hacac → acac* + HF. acac is acetylacetonate. The surface after is in the lowest form that was found with the ligand on that atom, and not the path's own. In that form, 7 of the surface's own F have gone to new sites, and that state's energy includes this, on which the methods can differ much. Its own record lists a doubt.", "r²SCAN+rVV10": -2.2, "rev-vdW-DF2": -1.87, "RPBE": -1.07, "HSE06-D3(BJ)": -2.39, "ωB97M-V": -2.2}, {"member": "BaF₂(111)", "note": "F* + Hacac → acac* + HF. acac is acetylacetonate. Its own record lists a doubt.", "r²SCAN+rVV10": 0.26, "HSE06-D3(BJ)": 0.19, "rev-vdW-DF2": 0.39, "RPBE": 1.03, "ωB97M-V": 0.16}, {"member": "CaF₂(111)", "note": "F* + Hacac → acac* + HF. acac is acetylacetonate. Its own record lists a doubt.", "r²SCAN+rVV10": 0.54, "HSE06-D3(BJ)": 0.43, "rev-vdW-DF2": 0.65, "RPBE": 1.27, "ωB97M-V": 0.46}, {"member": "GaF₃(01-12) at its fivefold site", "note": "F* + Hacac → acac* + HF. acac is acetylacetonate. The surface after is in the lowest form that was found with the ligand on that atom, and not the path's own.", "r²SCAN+rVV10": -1.24, "rev-vdW-DF2": -1.01, "RPBE": -0.17, "HSE06-D3(BJ)": -1.16, "ωB97M-V": -1.33}, {"member": "GaF₃(01-12) at its sixfold site", "note": "F* + Hacac → acac* + HF. acac is acetylacetonate.", "r²SCAN+rVV10": -1.23, "HSE06-D3(BJ)": -1.16, "rev-vdW-DF2": -1.01, "RPBE": -0.17, "ωB97M-V": -1.33}, {"member": "GaF₃(01-12) with one added GaF₃ unit", "note": "F* + Hacac → acac* + HF. acac is acetylacetonate. The surface after is in the lowest form that was found with the ligand on that atom, and not the path's own. r²SCAN+rVV10 chose that product, and in RPBE the path's own is lower. Its own record lists a doubt.", "r²SCAN+rVV10": -0.9, "rev-vdW-DF2": -0.68, "RPBE": 0.47, "HSE06-D3(BJ)": -0.75, "ωB97M-V": -0.98}, {"member": "GaN(0001), with three F for every four top Ga atoms", "note": "F* + Hacac → acac* + HF. acac is acetylacetonate. Its own record lists a doubt.", "r²SCAN+rVV10": -1.61, "HSE06-D3(BJ)": -1.77, "rev-vdW-DF2": -1.37, "RPBE": -0.52, "ωB97M-V": -1.75}, {"member": "HfF₄(-111)", "note": "F* + Hacac → acac* + HF. acac is acetylacetonate.", "r²SCAN+rVV10": -0.87, "HSE06-D3(BJ)": -0.9, "rev-vdW-DF2": -0.68, "RPBE": -0.02, "ωB97M-V": -0.95}, {"member": "HfF₄(100)", "note": "F* + Hacac → acac* + HF. acac is acetylacetonate. The surface after is in the lowest form that was found with the ligand on that atom, and not the path's own. Its own record lists a doubt.", "r²SCAN+rVV10": -1.25, "rev-vdW-DF2": -1.0, "RPBE": -0.09, "HSE06-D3(BJ)": -1.23, "ωB97M-V": -1.35}, {"member": "HfF₄(100) with one added HfF₄ unit", "note": "F* + Hacac → acac* + HF. acac is acetylacetonate. The surfaces before and after are each in the lowest form that was found with the ligand on that atom, and not the path's own. In that form the metal atom has moved by 1.7 Å, and the value includes that. Any moves count from a rebuilt surface, 0.09 eV below the prepared one in r²SCAN+rVV10, in which the Hf atom has 6 F as neighbours. r²SCAN+rVV10 chose those forms, and in rev-vdW-DF2, RPBE and HSE06-D3(BJ) the path's own starting surface is lower. Its own record lists a doubt.", "r²SCAN+rVV10": -1.0, "rev-vdW-DF2": -1.2, "RPBE": -1.48, "HSE06-D3(BJ)": -1.35, "ωB97M-V": -1.06}, {"member": "InF₃(01-12)", "note": "F* + Hacac → acac* + HF. acac is acetylacetonate. The surface after is in the lowest form that was found with the ligand on that atom, and not the path's own. Its own record lists a doubt.", "r²SCAN+rVV10": -0.41, "rev-vdW-DF2": -0.32, "RPBE": 0.37, "HSE06-D3(BJ)": -0.41, "ωB97M-V": -0.48}, {"member": "LaF₃(0001)", "note": "F* + Hacac → acac* + HF. acac is acetylacetonate. The surface after is in the lowest form that was found with the ligand on that atom, and not the path's own. Its own record lists a doubt.", "r²SCAN+rVV10": -0.02, "rev-vdW-DF2": 0.06, "RPBE": 0.73, "HSE06-D3(BJ)": -0.16, "ωB97M-V": -0.13}, {"member": "LiF(100)", "note": "F* + Hacac → acac* + HF. acac is acetylacetonate. Once the gas had left, the ligand moved to another atom. Its own record lists a doubt.", "r²SCAN+rVV10": 1.04, "HSE06-D3(BJ)": 0.81, "rev-vdW-DF2": 1.06, "RPBE": 1.39, "ωB97M-V": 0.95}, {"member": "MgF₂(110)", "note": "F* + Hacac → acac* + HF. acac is acetylacetonate. The surface after is in the lowest form that was found with the ligand on that atom, and not the path's own. Its own record lists a doubt.", "r²SCAN+rVV10": -0.35, "rev-vdW-DF2": -0.22, "RPBE": 0.4, "HSE06-D3(BJ)": -0.45, "ωB97M-V": -0.45}, {"member": "ScF₃(100) at its fivefold site", "note": "F* + Hacac → acac* + HF. acac is acetylacetonate. Its own record lists a doubt.", "r²SCAN+rVV10": -0.86, "HSE06-D3(BJ)": -0.92, "rev-vdW-DF2": -0.71, "RPBE": -0.13, "ωB97M-V": -0.97}, {"member": "ScF₃(100) at its sixfold site", "note": "F* + Hacac → acac* + HF. acac is acetylacetonate. Its own record lists a doubt.", "r²SCAN+rVV10": -0.86, "HSE06-D3(BJ)": -0.92, "rev-vdW-DF2": -0.71, "RPBE": -0.14, "ωB97M-V": -0.98}, {"member": "SnF₄(001)", "note": "F* + Hacac → acac* + HF. acac is acetylacetonate.", "r²SCAN+rVV10": -0.6, "HSE06-D3(BJ)": -0.53, "rev-vdW-DF2": -0.54, "RPBE": 0.18, "ωB97M-V": -0.68}, {"member": "SrF₂(111)", "note": "F* + Hacac → acac* + HF. acac is acetylacetonate. Its own record lists a doubt.", "r²SCAN+rVV10": 0.4, "HSE06-D3(BJ)": 0.32, "rev-vdW-DF2": 0.53, "RPBE": 1.18, "ωB97M-V": 0.32}, {"member": "YF₃(010)", "note": "F* + Hacac → acac* + HF. acac is acetylacetonate. The surface after is in the lowest form that was found with the ligand on that atom, and not the path's own.", "r²SCAN+rVV10": -0.08, "rev-vdW-DF2": 0.02, "RPBE": 0.75, "HSE06-D3(BJ)": -0.16, "ωB97M-V": -0.19}, {"member": "ZnF₂(110)", "note": "F* + Hacac → acac* + HF. acac is acetylacetonate. The surface after is in the lowest form that was found with the ligand on that atom, and not the path's own. Its own record lists a doubt.", "r²SCAN+rVV10": -0.44, "rev-vdW-DF2": -0.25, "RPBE": 0.48, "HSE06-D3(BJ)": -0.43, "ωB97M-V": -0.49}, {"member": "ZnF₂(110) with one added ZnF₂ unit", "note": "F* + Hacac → acac* + HF. acac is acetylacetonate. Its own record lists a doubt.", "r²SCAN+rVV10": -0.94, "HSE06-D3(BJ)": -0.94, "rev-vdW-DF2": -0.83, "RPBE": -0.22, "ωB97M-V": -0.97}, {"member": "amorphous AlF₃", "note": "F* + Hacac → acac* + HF. acac is acetylacetonate. The surface after is in the lowest form that was found with the ligand on that atom, and not the path's own. Its own record lists a doubt.", "r²SCAN+rVV10": -0.47, "rev-vdW-DF2": -0.38, "RPBE": 0.07, "HSE06-D3(BJ)": -0.45, "ωB97M-V": -0.57}, {"member": "amorphous AlOF", "note": "F* + Hacac → acac* + HF. acac is acetylacetonate. The surfaces before and after are each in the lowest form that was found with the ligand on that atom, and not the path's own. In that form, 1 of the surface's own O has changed site. That state's energy includes this, on which the methods can differ much. Any moves count from a rebuilt surface, 0.21 eV below the prepared one in r²SCAN+rVV10, in which the Al atom has 4 F and 2 O as neighbours. An O and an F have also traded sites about 5 Å from that atom, which gives 0.05 eV of that gain. Its own record lists a doubt.", "r²SCAN+rVV10": -0.95, "rev-vdW-DF2": -0.8, "RPBE": -0.08, "HSE06-D3(BJ)": -1.03, "ωB97M-V": -1.0}, {"member": "amorphous Al₂O₃ with 7.2 F per nm²", "note": "F* + Hacac → acac* + HF. acac is acetylacetonate. It's on the prepared surface, which can rebuild to a lower form. The surface after is in the lowest form that was found with the ligand on that atom, and not the path's own. In that form the metal atom has moved by 2.8 Å, and the value includes that. Its own record lists a doubt.", "r²SCAN+rVV10": -0.96, "rev-vdW-DF2": -0.97, "RPBE": -0.52, "HSE06-D3(BJ)": -0.98, "ωB97M-V": -1.16}, {"member": "amorphous GaF₃", "note": "F* + Hacac → acac* + HF. acac is acetylacetonate. The surface after is in the lowest form that was found with the ligand on that atom, and not the path's own. Its own record lists a doubt.", "r²SCAN+rVV10": -0.98, "rev-vdW-DF2": -0.84, "RPBE": -0.29, "HSE06-D3(BJ)": -0.95, "ωB97M-V": -1.04}, {"member": "amorphous HfF₄", "note": "F* + Hacac → acac* + HF. acac is acetylacetonate. The surface after is in the lowest form that was found with the ligand on that atom, and not the path's own. Its own record lists a doubt.", "r²SCAN+rVV10": -0.92, "rev-vdW-DF2": -0.79, "RPBE": -0.19, "HSE06-D3(BJ)": -0.99, "ωB97M-V": -1.0}, {"member": "amorphous HfO₂ with 6.7 F per nm²", "note": "F* + Hacac → acac* + HF. acac is acetylacetonate. The whole face can rebuild to a lower form. The surfaces before and after are each in the lowest form that was found with the ligand on that atom, and not the path's own. In that form, 1 of the surface's own F has gone to a new site, and that state's energy includes this, on which the methods can differ much. Any moves count from a rebuilt surface, 0.21 eV below the prepared one in r²SCAN+rVV10, in which the Hf atom has 5 F and 1 O as neighbours. An O and an F beside that atom have traded sites. r²SCAN+rVV10 chose those forms, and in RPBE the path's own product is lower. Its own record lists a doubt.", "r²SCAN+rVV10": -0.43, "rev-vdW-DF2": -0.13, "RPBE": 1.25, "HSE06-D3(BJ)": -0.4, "ωB97M-V": -0.55}, {"member": "amorphous SiO₂ with 4.1 F per nm²", "note": "F* + Hacac → acac* + HF. acac is acetylacetonate. It's on the prepared surface, which can rebuild to a lower form. Its own record lists a doubt.", "r²SCAN+rVV10": 0.47, "CCSD(T) on a cluster": 0.39, "HSE06-D3(BJ)": 0.42, "rev-vdW-DF2": 0.55, "RPBE": 1.43, "ωB97M-V": 0.33}, {"member": "fluorinated bixbyite In₂O₃(111), with 3.4 F per nm²", "note": "F* + Hacac → acac* + HF. acac is acetylacetonate. The surface after is in the lowest form that was found with the ligand on that atom, and not the path's own. In that form, 1 of the surface's own F has gone to a new site, and that state's energy includes this, on which the methods can differ much. r²SCAN+rVV10 chose that product, and in RPBE the path's own is lower. Its own record lists a doubt.", "r²SCAN+rVV10": -0.32, "rev-vdW-DF2": -0.16, "RPBE": 0.74, "HSE06-D3(BJ)": -0.42, "ωB97M-V": -0.42}, {"member": "fluorinated bixbyite Y₂O₃(111), with 3.1 F per nm²", "note": "F* + Hacac → acac* + HF. acac is acetylacetonate. Once the gas had left, the ligand moved to another atom. A first search with the ligand held on the reacting atom put it 0.3 eV higher in r²SCAN+rVV10. Its own record lists a doubt.", "r²SCAN+rVV10": 0.01, "HSE06-D3(BJ)": -0.19, "rev-vdW-DF2": 0.11, "RPBE": 0.71, "ωB97M-V": -0.09}, {"member": "fluorinated monoclinic HfO₂(-111), with 18.3 F per nm²", "note": "F* + Hacac → acac* + HF. acac is acetylacetonate. It's on the prepared surface, which can rebuild to a lower form. Its own record lists a doubt.", "r²SCAN+rVV10": -0.54, "HSE06-D3(BJ)": -0.63, "rev-vdW-DF2": -0.31, "RPBE": 0.92, "ωB97M-V": -0.74}, {"member": "fluorinated monoclinic ZrO₂(-111), with 18.0 F per nm²", "note": "F* + Hacac → acac* + HF. acac is acetylacetonate. It's on the prepared surface, which can rebuild to a lower form. The surface after is in the lowest form that was found with the ligand on that atom, and not the path's own. Its own record lists a doubt.", "r²SCAN+rVV10": -0.45, "rev-vdW-DF2": -0.32, "RPBE": 0.77, "HSE06-D3(BJ)": -0.55, "ωB97M-V": -0.61}, {"member": "fluorinated rutile SnO₂(110), with 9.3 F per nm²", "note": "F* + Hacac → acac* + HF. acac is acetylacetonate. The gap all but closes on the way. The surface after is in the lowest form that was found with the ligand on that atom, and not the path's own. Its own record lists a doubt.", "r²SCAN+rVV10": 0.04, "rev-vdW-DF2": 0.17, "RPBE": 1.17, "HSE06-D3(BJ)": 0.05}, {"member": "fluorinated wurtzite ZnO(10-10), with 11.9 F per nm²", "note": "F* + Hacac → acac* + HF. acac is acetylacetonate. It's on the prepared surface, which can rebuild to a lower form. The surface after is in the lowest form that was found with the ligand on that atom, and not the path's own. In that form, 1 of the surface's own O has changed site. That state's energy includes this, on which the methods can differ much. Its own record lists a doubt.", "r²SCAN+rVV10": -1.22, "rev-vdW-DF2": -0.88, "RPBE": 0.4, "HSE06-D3(BJ)": -1.05, "ωB97M-V": -1.32}, {"member": "fluorinated α-Al₂O₃(0001), with 10.2 F per nm²", "note": "F* + Hacac → acac* + HF. acac is acetylacetonate. It's on the prepared surface, which can rebuild to a lower form. Its own record lists a doubt.", "r²SCAN+rVV10": -1.23, "HSE06-D3(BJ)": -1.29, "rev-vdW-DF2": -1.05, "RPBE": -0.38, "ωB97M-V": -1.34}, {"member": "fluorinated α-Al₂O₃(0001), with 15.3 F per nm²", "note": "F* + Hacac → acac* + HF. acac is acetylacetonate. The surface after is in the lowest form that was found with the ligand on that atom, and not the path's own. Its own record lists a doubt.", "r²SCAN+rVV10": 1.21, "rev-vdW-DF2": 1.19, "RPBE": 1.79, "HSE06-D3(BJ)": 1.0, "ωB97M-V": 0.94}, {"member": "fluorinated β-Ga₂O₃(010), with 11.6 F per nm²", "note": "F* + Hacac → acac* + HF. acac is acetylacetonate. It's on the prepared surface, which can rebuild to a lower form. The surface after is in the lowest form that was found with the ligand on that atom, and not the path's own. Its own record lists a doubt. ", "r²SCAN+rVV10": -1.06, "rev-vdW-DF2": -0.87, "RPBE": -0.1, "HSE06-D3(BJ)": -1.08, "ωB97M-V": -1.12}, {"member": "α-AlF₃(01-12) at its fivefold site", "note": "F* + Hacac → acac* + HF. acac is acetylacetonate.", "r²SCAN+rVV10": -1.24, "HSE06-D3(BJ)": -1.21, "rev-vdW-DF2": -1.03, "RPBE": -0.22, "ωB97M-V": -1.32}, {"member": "α-AlF₃(01-12) at its sixfold site", "note": "F* + Hacac → acac* + HF. acac is acetylacetonate. The surface after is in the lowest form that was found with the ligand on that atom, and not the path's own. Its own record lists a doubt.", "r²SCAN+rVV10": -1.25, "rev-vdW-DF2": -1.05, "RPBE": -0.24, "HSE06-D3(BJ)": -1.23, "ωB97M-V": -1.33}, {"member": "α-AlF₃(01-12) with one added AlF₃ unit", "note": "F* + Hacac → acac* + HF. acac is acetylacetonate. The surface after is in the lowest form that was found with the ligand on that atom, and not the path's own. r²SCAN+rVV10 chose that product, and in RPBE the path's own is lower. Its own record lists a doubt.", "r²SCAN+rVV10": -0.8, "rev-vdW-DF2": -0.63, "RPBE": 0.52, "HSE06-D3(BJ)": -0.67, "ωB97M-V": -0.93}, {"member": "α-AlF₃(11-20)", "note": "F* + Hacac → acac* + HF. acac is acetylacetonate. The surface after is in the lowest form that was found with the ligand on that atom, and not the path's own. Its own record lists a doubt.", "r²SCAN+rVV10": -1.51, "rev-vdW-DF2": -1.31, "RPBE": -0.62, "HSE06-D3(BJ)": -1.51, "ωB97M-V": -1.58}, {"member": "α-cristobalite SiO₂(101) with 4.9 F per nm²", "note": "F* + Hacac → acac* + HF. acac is acetylacetonate. The surface after is in the lowest form that was found with the ligand on that atom, and not the path's own. Its own record lists a doubt.", "r²SCAN+rVV10": 0.46, "rev-vdW-DF2": 0.48, "RPBE": 1.16, "HSE06-D3(BJ)": 0.4, "ωB97M-V": 0.33}, {"member": "β-Si₃N₄(0001) with 6.0 F and 6.0 NH per nm²", "note": "F* + Hacac → acac* + HF. acac is acetylacetonate. Its own record lists a doubt.", "r²SCAN+rVV10": 0.61, "CCSD(T) on a cluster": 0.38, "HSE06-D3(BJ)": 0.48, "rev-vdW-DF2": 0.61, "RPBE": 1.38, "ωB97M-V": 0.42}, {"member": "β-ZrF₄(-111)", "note": "F* + Hacac → acac* + HF. acac is acetylacetonate. Its own record lists a doubt.", "r²SCAN+rVV10": -0.4, "HSE06-D3(BJ)": -0.42, "rev-vdW-DF2": -0.25, "RPBE": 0.27, "ωB97M-V": -0.48}, {"member": "β-ZrF₄(100)", "note": "F* + Hacac → acac* + HF. acac is acetylacetonate. The surface after is in the lowest form that was found with the ligand on that atom, and not the path's own. Its own record lists a doubt.", "r²SCAN+rVV10": -1.09, "rev-vdW-DF2": -0.87, "RPBE": 0.03, "HSE06-D3(BJ)": -1.1, "ωB97M-V": -1.19}, {"member": "β-ZrF₄(100) with one added ZrF₄ unit", "note": "F* + Hacac → acac* + HF. acac is acetylacetonate. The surfaces before and after are each in the lowest form that was found with the ligand on that atom, and not the path's own. In that form the metal atom has moved by 1.7 Å, and the value includes that. Any moves count from a rebuilt surface, 0.06 eV below the prepared one in r²SCAN+rVV10, in which the Zr atom has 6 F as neighbours. r²SCAN+rVV10 chose those forms, and in rev-vdW-DF2, RPBE and HSE06-D3(BJ) the path's own starting surface is lower. Its own record lists a doubt.", "r²SCAN+rVV10": -0.83, "rev-vdW-DF2": -1.04, "RPBE": -1.32, "HSE06-D3(BJ)": -1.17, "ωB97M-V": -0.9}], "agreement": {"margin": 0.03, "all methods but RPBE and CCSD(T) on a cluster": {"on_each_member's_sign": {"agree": 43, "disagree": 2, "too_close_to_tell": 1}, "on_each_pair's_order": {"agree": 905, "disagree": 43, "too_close_to_tell": 87}}, "all methods": {"on_each_member's_sign": {"agree": 28, "disagree": 16, "too_close_to_tell": 2}, "on_each_pair's_order": {"agree": 807, "disagree": 144, "too_close_to_tell": 84}}, "rev-vdW-DF2 against r²SCAN+rVV10": {"on_each_member's_sign": {"agree": 43, "disagree": 0, "too_close_to_tell": 3}, "on_each_pair's_order": {"agree": 936, "disagree": 27, "too_close_to_tell": 72}, "mean_difference": 0.135, "mean_absolute_difference_as_percent_of_the_mean_size": 19.4, "mean_absolute_difference_in_changes_between_members_as_percent_of_their_mean_size": 14.5}, "HSE06-D3(BJ) against r²SCAN+rVV10": {"on_each_member's_sign": {"agree": 44, "disagree": 0, "too_close_to_tell": 2}, "on_each_pair's_order": {"agree": 933, "disagree": 26, "too_close_to_tell": 76}, "mean_difference": -0.0517, "mean_absolute_difference_as_percent_of_the_mean_size": 11.1, "mean_absolute_difference_in_changes_between_members_as_percent_of_their_mean_size": 15.0}, "ωB97M-V against r²SCAN+rVV10": {"on_each_member's_sign": {"agree": 43, "disagree": 0, "too_close_to_tell": 2}, "on_each_pair's_order": {"agree": 916, "disagree": 4, "too_close_to_tell": 70}, "mean_difference": -0.101, "mean_absolute_difference_as_percent_of_the_mean_size": 12.5, "mean_absolute_difference_in_changes_between_members_as_percent_of_their_mean_size": 6.1}, "RPBE against r²SCAN+rVV10": {"on_each_member's_sign": {"agree": 28, "disagree": 14, "too_close_to_tell": 4}, "on_each_pair's_order": {"agree": 835, "disagree": 122, "too_close_to_tell": 78}, "mean_difference": 0.856, "mean_absolute_difference_as_percent_of_the_mean_size": 113.0, "mean_absolute_difference_in_changes_between_members_as_percent_of_their_mean_size": 50.7}, "CCSD(T) on a cluster against r²SCAN+rVV10": {"on_each_member's_sign": {"agree": 2, "disagree": 0}, "on_each_pair's_order": {"agree": 0, "disagree": 0, "too_close_to_tell": 1}, "mean_difference": -0.155, "mean_absolute_difference_as_percent_of_the_mean_size": 28.7, "mean_absolute_difference_in_changes_between_members_as_percent_of_their_mean_size": 107.1}}}]}